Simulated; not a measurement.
{"formula": "NbOF3", "space_group": "Aem2", "property": "lattice thermal conductivity", "of": {"temperature_K": 600}, "method": {"name": "the phonons' Boltzmann equation with three-phonon, four-phonon and isotope scattering, and wave-like tunnelling between branches, on forces from r²SCAN+rVV10", "program": "The DFT code, phono3py 4.13 and FourPhonon 1.3, with our own scripts for the force constants", "known_error": "In our tests near 300 K, some in PBEsol, crystals that were too anharmonic for this method or had imaginary modes came out at 0.3 to 4 times the measured value."}, "notes": ["The crystal is taken as perfectly ordered, and any mixing of its elements on one kind of site, as in a solid solution, would usually lower the conductivity, and greatly if their masses differ widely.", "An element's sites are numbered in the order in which the structure lists them.", "Wavevectors q are in the reciprocal axes of the conventional cell. After ≡ comes the shortest equivalent one.", "The remaining notes are on the crystal's structure and ground state.", "In a wide-gap oxide of Ti, V, Nb, Ta, Mo or W, the gap in r²SCAN+rVV10 is typically 0 to 15% below the measured edge of absorption, by our tests."], "caution": "Some of these results are doubtful; see the notes after them.", "values": {"conductivity_W_per_m_K": null}, "structure": {"cell": {"a": 5.626, "b": 8.094, "c": 5.595}, "sites": [["Nb", "4c", 0.224, 0.25, 0], ["O", "4c", 0.001, 0.25, 0.2351], ["F", "4c", 0.497, 0.25, 0.7219], ["F", "8d", 0.264, 0.0215, 0.965]], "relaxed_in": "r²SCAN+rVV10", "starting_structure": "a calculated one from the Alexandria database"}, "ground_state": {"method": "r²SCAN+rVV10", "program": "dft", "energy_above_hull_meV_per_atom": 9, "magnetic_order": "none"}, "notes_on_the_results": {"notes": ["The conductivity isn't settled, since at 600 K the calculated widths of its phonons are on average 9.1% of their frequencies, and we trust this perturbation theory only up to 8%. Without four-phonon scattering, whose calculated rates are unsure once they are so high, the mean width would be 5.5%. The fitted force constants give no imaginary phonon.", "Much of the heat would pass by tunnelling between modes, which this method overestimates in a crystal of weakly bound layers, chains or molecules. The solution itself came to 2.40 W/(m K), as a mean over directions. That and the figures below may be far off, and count as no values. In our tests, crystals that were too anharmonic mostly came out at 0.4 to 0.9 times their measured conductivities, but CuI at 4 times. The force constants were fitted to the forces in 142 randomly displaced supercells, with Born charges found by perturbation theory with r²SCAN.", "By direction, the solution came to 2.41 W/(m K) along a, 0.98 along b and 3.80 along c. The lowest isn't settled, since much of it is tunnelling between modes, which this method overestimates across weakly bound layers or chains.", "The heat capacity is 3.03 MJ/(m³ K). In displacements as large as classical thermal motion's, the cubic forces are 23% of the harmonic ones. The strongest bonds set that figure, which says little of a loosely held atom. Over all the modes, most of which carry little heat, the phonons' widths are on average 9.1% of their frequencies, and would be 5.5% without four-phonon scattering. Four-phonon collisions make 32% of the scattering of those that carry the heat.", "Half of the heat is carried by phonons below 105 cm⁻¹, and nine tenths below 832, in a spectrum that reaches 1037 and whose widest gap runs from 373 to 443. Half is carried by free paths of over 2.0 nm, in modes that hold 4.3% of the heat capacity. Half is carried by phonons that are faster than 3.7 km/s, and half by those that live longer than 0.46 ps. These medians follow whichever modes still carry the heat, so more scattering can raise them.", "By frequency, in steps of 100 cm⁻¹ from zero, the shares of the heat are 47, 18, 7, 3, 1, 1, 2, 8 and 10%, with 3% above 900. By branch, counted from the lowest at each wavevector, the first 6 carry 13, 21, 16, 3, 3 and 3%, and the other 24 together 42%.", "These are the 8 modes with the largest shares of the heat on this mesh of 810 wavevectors, each with its number of equivalent wavevectors, its frequency, speed and lifetime, and their joint share: branch 3 at q = (0, 1/5, 1/9), ×4, 50 cm⁻¹, 6.3 km/s, 2.0 ps, 1.4%; branch 2 at q = (1/9, 0, 1/9), ×4, 27 cm⁻¹, 2.8 km/s, 12 ps, 1.3%; branch 3 at q = (0, 0, 1/9), ×2, 47 cm⁻¹, 6.7 km/s, 3.3 ps, 1.2%; branch 3 at q = (1/9, 1/5, 1/9), ×8, 78 cm⁻¹, 6.7 km/s, 0.87 ps, 1.1%; branch 2 at q = (1/9, 1/5, 0), ×4, 40 cm⁻¹, 5.3 km/s, 2.3 ps, 1.1%; branch 2 at q = (1/9, 1/5, 1/9), ×8, 33 cm⁻¹, 2.6 km/s, 5.0 ps, 1.0%; branch 3 at q = (1/9, 0, 0), ×2, 41 cm⁻¹, 6.2 km/s, 2.7 ps, 0.9%; branch 2 at q = (2/9, 1/5, 1/9), ×8, 55 cm⁻¹, 4.8 km/s, 1.6 ps, 0.9%. The modes nearest Γ also stand for the longer waves that the mesh misses, so their shares, and those of the lowest frequencies, depend on the mesh. The four-phonon rates are sampled at random, so the lifetime and share of a mode that is scattered mostly that way can be far off.", "It would be 41% higher without four-phonon scattering, the same with one isotope of each element, and 1% lower by relaxation times, which treat every collision as resisting the flow. Tunnelling between modes gives 32% of it, or 0.78 W/(m K), which is left out of the shares of the heat above. Our own correction for the longest sound waves, which phono3py's mesh samples poorly, gives 4% of the conductivity. In grains of 100 nm, whose walls scatter every phonon, it is 2.32 W/(m K), or 97% as much. That includes 0.78 W/(m K) of tunnelling, which was calculated again with the walls' scattering added to the modes' widths. Of the heat in those grains, tunnelling aside, half is carried below 109 cm⁻¹ and nine tenths below 832, and the lowest three branches carry 47%. Tunnelling isn't calculated again for the mean values without four-phonon scattering and with one isotope of each element, but is held at 0.78 W/(m K).", "By the fitted force constants, the lowest optical mode at Γ is 82 cm⁻¹, with 65% of its kinetic energy on F (46% on F1 and 19% on F2), 19% on O and 16% on Nb; and the lowest mode of the waves that double the cell, at the zone-boundary point q = (0, 0, 1) ≡ (0, 1, 0), is 49 cm⁻¹, moving the atoms mostly along c, with 79% of its kinetic energy on Nb and 13% on O. A mode can be low because its atoms are heavy, so these shares needn't show which atom is held most loosely.", "At 600 K its phonons are strongly damped. Heat then also shifts their frequencies, which is left out, and can change the value by a third or more.", "A separate calculation of its harmonic spectrum, by frozen waves, found no imaginary mode at its own wavevectors.", "The remaining notes are on the crystal's structure and ground state.", "The crystal lies 9 meV per atom above another structure of this formula, one from our own calculations in space group Cmcm."]}, "run_times": {"this_property": ["Drawing of randomly displaced supercells: 2 s on 4 vCPUs (AMD EPYC).", "r²SCAN+rVV10 single point, 84 runs: from 7 s (40 atoms, 9 k-points) to 19 s (50 atoms, 9 k-points) on 16 vCPUs (Intel Xeon), summing to 16 min.", "r²SCAN+rVV10 single point, 62 runs: from 7 s (30 atoms, 9 k-points) to 41 s (40 atoms, 2×2×2 k-mesh) on 4 vCPUs, summing to 21 min.", "r²SCAN DFPT permittivity and Born charges with their ground state (10 atoms, 72 k-points, further k-points of its own for the field's response): 18 s on 16 vCPUs (Intel Xeon).", "phono3py and FourPhonon, phonon Boltzmann transport with three-phonon scattering and randomly sampled four-phonon processes, after a fit of force constants to given forces (10 atoms, 810 three-phonon q-points): 3.8 min on 16 vCPUs (AMD EPYC).", "Together these used 6.8 vCPU-hours."]}}